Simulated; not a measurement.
{"formula": "Na3AlF6", "space_group": "Immm", "property": "Bader charges", "method": {"name": "r²SCAN, with Bader's analysis of the density", "program": "our DFT code", "known_error": "In our tests on over 100 crystals, our DFT code's and VASP's mean charges of an element differed by 0.01 e in the median, and by about 0.3 e at most, in perchlorates, where our DFT code's match a calculation with all the electrons."}, "notes": ["A Bader charge is not an oxidation state: in a salt it's usually smaller, and in an alloy it also counts how the atoms share the space.", "Our own script averages the atoms' charges, and gives any maximum of the density on a bond between two like atoms of a non-metal or metalloid to those atoms.", "The remaining notes are on the crystal's structure and ground state.", "A real form can lie above another if it is made at high pressure or temperature. DFT can also misrank two forms, as r²SCAN puts rutile above anatase, and hcp Co above bcc.", "The gap of a halide in r²SCAN is typically 25 to 35% too narrow, by our tests."], "structure": {"cell": {"a": 5.445, "b": 5.711, "c": 7.905}, "sites": [["Na", "2a", 0, 0, 0], ["Na", "4j", 0.5, 0, 0.281], ["Al", "2c", 0.5, 0.5, 0], ["F", "4i", 0, 0, 0.2726], ["F", "8n", 0.2633, 0.281, 0]], "relaxed_in": "r²SCAN", "starting_structure": "a calculated one from the Materials Project"}, "values": {"mean_charges_e": {"Na": 0.92, "Al": 2.63, "F": -0.9}, "mean_basin_volumes_Å3": {"Na": 8.9, "Al": 2.9, "F": 15.5}}, "ground_state": {"method": "r²SCAN", "program": "our DFT code", "energy_above_hull_meV_per_atom": 68, "magnetic_order": "none"}, "notes_on_the_results": {"notes": ["The remaining notes are on the crystal's structure and ground state.", "The crystal lies 68 meV per atom above another structure of this formula, a measured one (COD 9012281) in space group P2_1/c."]}, "run_times": {"this_property": ["Our DFT code, r²SCAN single point with Bader charges (10 atoms, 300 k-points): 9 s on 4 vCPUs (AMD EPYC)."]}}